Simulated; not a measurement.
{"formula": "ScAs3O9", "space_group": "Cc", "property": "band gap under pressure", "method": {"name": "r²SCAN, from cells of slightly less and more volume with the shape and atoms relaxed, at 0 K", "program": "dft", "known_error": "In our tests of r²SCAN on nine mostly stiff crystals without moments, the gap's dE/d ln V was on average 1.0 eV from the measured one and its dE/dP 7 meV per GPa, though a soft crystal's error per GPa can be many times that."}, "notes": ["The remaining notes are on the crystal's structure and ground state.", "The gap in r²SCAN is typically 20 to 30% too narrow, by our tests."], "caution": "Some of these results are doubtful; see the notes after them.", "values": {"gap_slope_with_pressure_meV_per_GPa": 17.8, "gap_slope_with_log_volume_eV": -0.67, "least_direct_gap_slope_with_log_volume_eV": -0.35, "hydrostatic_bulk_modulus_GPa": 37.5}, "structure": {"cell": {"a": 14.098, "b": 6.803, "c": 10.083, "beta": 127.53}, "sites": [["Sc", "4a", 0, 0.2323, 0], ["As", "4a", 0.1373, 0.107, 0.8233], ["As", "4a", 0.2382, 0.4435, 0.7203], ["As", "4a", 0.3606, 0.0791, 0.6731], ["O", "4a", 0.0259, 0.1107, 0.8338], ["O", "4a", 0.1296, 0.0526, 0.1952], ["O", "4a", 0.1483, 0.3425, 0.7673], ["O", "4a", 0.1521, 0.3935, 0.0761], ["O", "4a", 0.2519, 0.2579, 0.6124], ["O", "4a", 0.2784, 0.0954, 0.0162], ["O", "4a", 0.3664, 0.488, 0.3941], ["O", "4a", 0.4019, 0.0255, 0.3474], ["O", "4a", 0.4621, 0.1721, 0.6605]], "relaxed_in": "r²SCAN", "starting_structure": "a calculated one from the Alexandria database"}, "ground_state": {"method": "r²SCAN", "program": "dft", "energy_above_hull_meV_per_atom": 20, "band_gap_eV": 4.15, "magnetic_order": "none"}, "notes_on_the_results": {"notes": ["With 2% less and more volume (steps of 0.02 in ln V), and the shape and atoms relaxed, the pressure changes by +0.76 and −0.73 GPa, which is a bulk modulus of 37.5 GPa. Each 1% of volume changes a by 0.29%, b by 0.19% and c by 0.34%, and the angles too.", "The r²SCAN gap changes by +11 meV when squeezed and by −15 meV when stretched, so dE/d ln V is −0.67 eV and dE/dP is 17.8 meV per GPa.", "The least direct gap changes by +5 meV when squeezed and by −9 meV when stretched, so its dE/d ln V is −0.35 eV and its dE/dP is 9.2 meV per GPa. The two sides differ, so that slope is rough.", "A slope of under 1 eV in the volume is within the method's error, so even its sign is unsure."]}, "run_times": {"this_property": ["r²SCAN relaxation in a fixed cell, 7 runs (26 atoms, 108 k-points): from 22 s (1 step) to 60 s (5 steps) on 16 vCPUs (AMD EPYC), summing to 5.4 min.", "r²SCAN single point with band energies, 3 runs (26 atoms, 30 k-points, bands at 30 k-points): 13 to 16 s each on 16 vCPUs (AMD EPYC), summing to 44 s.", "Together these used 98 vCPU-minutes."]}}